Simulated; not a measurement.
{"formula": "SrCa2Te3", "space_group": "Immm", "property": "point defect", "of": {"defect": "Sr vacancy"}, "method": {"name": "HSE06 supercell at one k-point, with the atoms held where r²SCAN+rVV10 left them after a search in PBEsol, and corrected for its size", "program": "VASP 6.6.1, with our DFT code for the band gap and the permittivities, and pydefect 0.10.1 for the correction", "known_error": "This sort of defect wasn't checked systematically, but donors' levels deeper than 0.1 eV were 0.3 eV from measured ones on average, and anion vacancies' 0.5 eV; it binds localised holes less deeply than our study in r²SCAN, by up to 2 eV in the widest gaps."}, "notes": ["Charges from +4 to −2 were calculated, in a supercell of 48 atoms whose images lie 11.2 Å apart. There, at one mean-value k-point, away from Γ, VASP relaxed 47 defect structures with PBEsol, and then, with r²SCAN+rVV10, the best at each charge that the defect held. A relaxation stops, often at its first step in the second functional, once it is predicted to gain under 4 meV more in the first or 8 meV in the second, and that gain is counted. One that runs out of steps may have up to 50 meV left. The size correction (after Kumagai and Oba) uses a static permittivity of 11.0 to 11.6 by axis.", "At a charge of 0 or above, the vacancy's holes can bond the anions around it in many ways. So further starting structures brought those anions together, or moved one towards the empty site. The most promising new structures, if any, were also relaxed in r²SCAN+rVV10, and count where it finds them clearly lower. A still lower one isn't ruled out.", "The remaining notes are on the crystal's structure and ground state.", "The gap in r²SCAN+rVV10 is typically 20 to 30% too narrow, by our tests.", "With spin–orbit coupling a gap in r²SCAN+rVV10 is usually too narrow, so it needn't be nearer the real one than the gap without."], "caution": "Some of these results are doubtful; see the notes after them.", "structure": {"cell": {"a": 4.561, "b": 6.472, "c": 13.688}, "sites": [["Sr", "2a", 0, 0, 0], ["Ca", "4i", 0, 0, 0.3345], ["Te", "2d", 0.5, 0, 0.5], ["Te", "4j", 0.5, 0, 0.1738]], "relaxed_in": "r²SCAN+rVV10", "starting_structure": "a calculated one from the Alexandria database"}, "values": {"host_band_gap_eV": 2.33, "stable_charges": [2, -2], "transition_levels": [{"charges": "+2/-2", "above_valence_band_eV": 0.48, "below_conduction_band_eV": 1.85}]}, "ground_state": {"method": "r²SCAN+rVV10", "program": "our DFT code", "energy_above_hull_meV_per_atom": 11, "magnetic_order": "none"}, "notes_on_the_results": {"notes": ["VASP then ran HSE06 on seven of the defect's structures and on the perfect cell, with the atoms held. Those are the states that were stable in r²SCAN or might become so, and the hybrid hasn't tested any other charge. The valence-band top is the perfect cell's highest level, moved by r²SCAN's step from its k-point to the true top, and the gap of 2.3 eV is HSE06's by our DFT code. These values leave out spin–orbit coupling, which narrows the ground state's gap by 0.27 eV.", "As the Fermi level rises through the gap, the defect's charge goes from +2 to −2. (+2/−2) lies 0.48 eV above the valence-band top and 1.85 eV below the conduction-band bottom. It takes more than one electron at once (negative U), and there the charge +1 lies 0.49 eV higher, 0 lies 0.33 eV higher and −1 lies 0.16 eV higher.", "Counting from the valence-band top, the study from r²SCAN+rVV10's energies, in the same gap, has (+2/−1) unsettled at 0.37 eV; (−1/−2) at 0.46 eV. That study's energy at a charge of −1 isn't plain r²SCAN's, whose self-interaction tends to spread a carrier. The trapped hole's energy is taken from its orbital, as calculated in the same structure without that carrier. Not all of that study's levels are settled.", "At a charge of −2, its 6 nearest Te (at first 3.24 to 3.30 Å away) move by under 0.05 Å on average. At a charge of +2, one Te atom nearby moves 2.8 Å, into the empty site, and then has 4 Te at 3.01 to 3.17 Å.", "With self-interaction taken out, the study in r²SCAN traps a hole 0.46 eV from the valence-band top, at a charge of −1. Methods can differ by half an eV or more on such a carrier, even on one structure.", "At a charge of +2 it has in effect become Te on Sr's site beside a vacancy of Te. No barrier to that change was calculated, so a plain vacancy may persist, with other levels. Only the nearest neighbours are listed, so longer bonds may be left out."]}, "run_times": {"this_property": ["Our DFT code, r²SCAN single point, 2 runs (6 atoms): 6 s (48 k-points) and 11 s (192 k-points) on 4 vCPUs (AMD EPYC).", "Our DFT code, r²SCAN single point with band energies, 3 runs (6 atoms, 48 k-points): from 11 s (bands at 18 k-points) to 15 s (bands at 38 k-points) on 4 vCPUs (AMD EPYC), summing to 39 s.", "Our DFT code, HSE06 single point with band energies (6 atoms, 48 k-points, bands at 2 k-points): 47 s on 16 vCPUs (Intel Xeon).", "Our DFT code, r²SCAN single point with band energies (6 atoms, 135 k-points, bands at 4 k-points): 7 s on 4 vCPUs (Intel Xeon).", "Our DFT code, r²SCAN DFPT Γ-point phonons, permittivity and Born charges with their ground state (6 atoms, 72 k-points, further k-points of its own for the field's response): 32 s on 16 vCPUs (Intel Xeon).", "pydefect, finite-size charge corrections, 58 runs: 1 to 4 s each on 4 vCPUs (AMD EPYC), summing to 2.3 min.", "Its runs, timed or not, include those on the perfect crystal, and the semilocal search for the defect's structures."]}}